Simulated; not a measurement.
{"series": "Binding of C₂H₃O₂⁻, to give Hg(II) with n × acetate, at a net charge of +2 − n", "what_changes": "the number of ligands, n", "about": "These values are gathered from the members' own records, and the series may have further members that aren't given here. A pair of members is compared in the methods that have both. The methods disagree on it if two put it in opposite orders, each by more than any stated margin, and it's otherwise too close to tell if one is within that margin. Signs are counted likewise. A percentage is null where the mean size is within the margin. Agreement between methods doesn't show that they're right.", "quantities": [{"quantity": "log₁₀ K of binding, with 12 outer waters", "methods_and_checks": ["Single points in def2-TZVPD and SMD water, with any CCSD(T) in a local approximation (DLPNO) and near its basis limit, on B3LYP-D4's structures and vibrations of the lowest forms that a learned potential proposed, at 25 °C. Any CCSD(T) has ωB97M-V's outer waters. All methods share their arrangements, which scatter by about 6 kJ/mol a solute, so small differences between members may be chance. Against 553 binding constants that were measured, or follow from measured constants, ωB97M-V's values with 12 outer waters were 2.5 powers of ten off on average (50% of their mean size), with a mean error of +1.8. The other methods' average misses were: PBE0-D3(BJ) 3.3, r²SCAN-D4 2.9, CCSD(T) 2.5 (on 131). Between like-charged cases that differ only in the ion or the ligand, the 2741 changes were off by 67% of their measured mean size, and 92% of the 1754 of a power of ten or more had the right sign. Within one oxidation state, the 2708 changes were off by 67% of their measured mean size, and 92% of the 1736 of a power of ten or more had the right sign. The check of ωB97M-V, whose marks were 2 powers of ten, 50% and 85%, was missed."], "members": [{"member": "n = 1", "note": "[Hg(H₂O)₆]²⁺ + C₂H₃O₂⁻ ⇌ [Hg(C₂H₃O₂)(H₂O)₃]⁺ + 3 H₂O. Its record lists a doubt.", "ωB97M-V": 2.3, "PBE0-D3(BJ)": 4.2, "r²SCAN-D4": 2.7}, {"member": "n = 2", "note": "[Hg(C₂H₃O₂)(H₂O)₃]⁺ + C₂H₃O₂⁻ + H₂O ⇌ [Hg(C₂H₃O₂)₂(H₂O)₄]. Its record lists a doubt.", "ωB97M-V": 3.6, "PBE0-D3(BJ)": 2.9, "r²SCAN-D4": 3.7}], "agreement": {"margin": 0.5, "all methods": {"on_each_member's_sign": {"agree": 2, "disagree": 0}, "on_each_pair's_order": {"agree": 0, "disagree": 1}}, "PBE0-D3(BJ) against ωB97M-V": {"on_each_member's_sign": {"agree": 2, "disagree": 0}, "on_each_pair's_order": {"agree": 0, "disagree": 1}, "mean_difference": 0.6, "mean_absolute_difference_as_percent_of_the_mean_size": 44.1, "mean_absolute_difference_in_changes_between_members_as_percent_of_their_mean_size": 200.0}, "r²SCAN-D4 against ωB97M-V": {"on_each_member's_sign": {"agree": 2, "disagree": 0}, "on_each_pair's_order": {"agree": 1, "disagree": 0}, "mean_difference": 0.25, "mean_absolute_difference_as_percent_of_the_mean_size": 8.5, "mean_absolute_difference_in_changes_between_members_as_percent_of_their_mean_size": 23.1}}}, {"quantity": "log₁₀ K of binding, with no outer waters", "methods_and_checks": ["Single points in def2-TZVPD and SMD water, with any CCSD(T) in a local approximation (DLPNO) and near its basis limit, on B3LYP-D4's structures and vibrations of the lowest forms that a learned potential proposed, at 25 °C. Each species' form was chosen by ωB97M-V, allowing for outer waters, and so needn't be its lowest without them, or in another method. Against 553 binding constants that were measured, or follow from measured constants, ωB97M-V's values with no outer waters were 9.3 powers of ten off on average (185% of their mean size), with a mean error of +9.3. The other methods' average misses were: PBE0-D3(BJ) 10.0, r²SCAN-D4 10.1, LC-ωPBE-D3(BJ) 10.4, CCSD(T) 9.1 (on 188). Between like-charged cases that differ only in the ion or the ligand, the 2741 changes were off by 121% of their measured mean size, and 93% of the 1754 of a power of ten or more had the right sign. Within one oxidation state, the 2708 changes were off by 120% of their measured mean size, and 93% of the 1736 of a power of ten or more had the right sign. The check of ωB97M-V, whose marks were 2 powers of ten, 50% and 85%, was missed."], "members": [{"member": "n = 1", "note": "[Hg(H₂O)₆]²⁺ + C₂H₃O₂⁻ ⇌ [Hg(C₂H₃O₂)(H₂O)₃]⁺ + 3 H₂O. Its record lists a doubt.", "ωB97M-V": 10.3, "PBE0-D3(BJ)": 11.3, "r²SCAN-D4": 11.0, "LC-ωPBE-D3(BJ)": 11.4, "CCSD(T)": 14.2}, {"member": "n = 2", "note": "[Hg(C₂H₃O₂)(H₂O)₃]⁺ + C₂H₃O₂⁻ ⇌ [Hg(C₂H₃O₂)₂(H₂O)₂] + H₂O. Its record lists a doubt.", "ωB97M-V": 10.4, "PBE0-D3(BJ)": 11.8, "r²SCAN-D4": 12.5, "LC-ωPBE-D3(BJ)": 11.0, "CCSD(T)": 12.2}], "agreement": {"margin": 0.5, "all methods": {"on_each_member's_sign": {"agree": 2, "disagree": 0}, "on_each_pair's_order": {"agree": 0, "disagree": 1}}, "PBE0-D3(BJ) against ωB97M-V": {"on_each_member's_sign": {"agree": 2, "disagree": 0}, "on_each_pair's_order": {"agree": 0, "disagree": 0, "too_close_to_tell": 1}, "mean_difference": 1.2, "mean_absolute_difference_as_percent_of_the_mean_size": 11.6, "mean_absolute_difference_in_changes_between_members_as_percent_of_their_mean_size": null}, "r²SCAN-D4 against ωB97M-V": {"on_each_member's_sign": {"agree": 2, "disagree": 0}, "on_each_pair's_order": {"agree": 0, "disagree": 0, "too_close_to_tell": 1}, "mean_difference": 1.4, "mean_absolute_difference_as_percent_of_the_mean_size": 13.5, "mean_absolute_difference_in_changes_between_members_as_percent_of_their_mean_size": null}, "LC-ωPBE-D3(BJ) against ωB97M-V": {"on_each_member's_sign": {"agree": 2, "disagree": 0}, "on_each_pair's_order": {"agree": 0, "disagree": 0, "too_close_to_tell": 1}, "mean_difference": 0.85, "mean_absolute_difference_as_percent_of_the_mean_size": 8.2, "mean_absolute_difference_in_changes_between_members_as_percent_of_their_mean_size": null}, "CCSD(T) against ωB97M-V": {"on_each_member's_sign": {"agree": 2, "disagree": 0}, "on_each_pair's_order": {"agree": 0, "disagree": 0, "too_close_to_tell": 1}, "mean_difference": 2.85, "mean_absolute_difference_as_percent_of_the_mean_size": 27.5, "mean_absolute_difference_in_changes_between_members_as_percent_of_their_mean_size": null}}}, {"quantity": "the product's shortest bond from the centre to that ligand, in Å", "methods_and_checks": ["B3LYP-D4 in C-PCM water, with no outer waters. Each species' form was chosen by ωB97M-V, allowing for outer waters, and so needn't be its lowest without them, or in another method."], "members": [{"member": "n = 1", "note": "In [Hg(C₂H₃O₂)(H₂O)₃]⁺.", "B3LYP-D4": 2.142}, {"member": "n = 2", "note": "In [Hg(C₂H₃O₂)₂(H₂O)₂].", "B3LYP-D4": 2.081}]}]}